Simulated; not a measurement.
{"formula": "MgPtCl6", "space_group": "C2/m", "property": "spin–orbit splittings at the band edges", "method": {"name": "r²SCAN with spin–orbit coupling", "program": "dft", "known_error": "In our tests on 11 semiconductors with no atom heavier than tellurium, r²SCAN's split-off energies were typically 5% under the measured ones (in Carrier and Wei, arXiv:cond-mat/0403409), while its gaps are usually too narrow, and its spin splittings have had only one test against measurement (Sakano et al., arXiv:1205.3005)."}, "notes": ["The bands, and so the gap, were made self-consistent with spin–orbit coupling, with no atom moved.", "The crystal has an inversion, which with time reversal keeps every level twofold, so no band's spins are split.", "Coordinates of k are in the reciprocal axes of the conventional cell.", "The remaining notes are on the crystal's structure and ground state.", "In our tests on compounds of Rh, Ir, Pd, Pt or Au with oxygen or a halogen, the gap in r²SCAN+rVV10 was typically 30 to 50% narrower than HSE06's, which may itself be too wide."], "values": {"r²SCAN_gap_without_the_coupling_eV": 1.44, "r²SCAN_gap_with_the_coupling_eV": 1.5, "valence_top_at": "near k = (0.5, 0, −0.52)", "conduction_bottom_at": "near k = (0.35, 0.02, −0.33)", "valence_spin_splitting_meV": 0, "valence_spin_splitting_coefficient_α_eV_Å": 0, "conduction_spin_splitting_meV": 0, "conduction_spin_splitting_coefficient_α_eV_Å": 0}, "structure": {"cell": {"a": 6.069, "b": 10.553, "c": 6.051, "beta": 109.3}, "sites": [["Mg", "2a", 0, 0, 0], ["Pt", "2d", 0, 0.5, 0.5], ["Cl", "4i", 0.2629, 0, 0.7331], ["Cl", "8j", 0.2365, 0.3456, 0.7413]], "relaxed_in": "r²SCAN+rVV10", "starting_structure": "a calculated one from the Alexandria database"}, "ground_state": {"method": "r²SCAN+rVV10", "program": "dft", "energy_above_hull_meV_per_atom": 42, "magnetic_order": "none"}, "notes_on_the_results": {"notes": ["Without the coupling, neither edge is a threefold level that lies clear of the other bands, so no split-off energy is given."]}, "run_times": {"this_property": ["r²SCAN single point, 2 runs (8 atoms): 8 s (60 k-points) and 18 s (6×6×6 k-mesh) on 4 vCPUs (Intel Xeon).", "r²SCAN single point with band energies, 3 runs (8 atoms, 60 k-points): from 10 s (bands at 15 k-points) to 22 s (bands at 96 k-points) on 4 vCPUs (Intel Xeon), summing to 48 s.", "r²SCAN+SOC single point with band energies (8 atoms, 60 k-points, with a search for the band edges over many further k-points): 11 s on 16 vCPUs (Intel Xeon).", "Together these used 7.9 vCPU-minutes."]}}